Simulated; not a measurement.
{"formula": "Y(CO3)(OH)", "space_group": "P2_12_12_1", "property": "spin–orbit splittings at the band edges", "method": {"name": "r²SCAN with spin–orbit coupling", "program": "dft", "known_error": "In our tests on 11 semiconductors with no atom heavier than tellurium, r²SCAN's split-off energies were typically 5% under the measured ones (in Carrier and Wei, arXiv:cond-mat/0403409), while its gaps are usually too narrow, and its spin splittings have had only one test against measurement (Sakano et al., arXiv:1205.3005)."}, "notes": ["The bands, and so the gap, were made self-consistent with spin–orbit coupling, with no atom moved.", "Coordinates of k are in the reciprocal axes of the conventional cell.", "The remaining notes are on the crystal's structure and ground state.", "The gap in r²SCAN is typically 20 to 30% too narrow, by our tests."], "values": {"r²SCAN_gap_without_the_coupling_eV": 5.96, "r²SCAN_gap_with_the_coupling_eV": 5.96, "valence_top_at": "Γ", "conduction_bottom_at": "near k = (0.38, 0, 0)", "valence_spin_splitting_meV": 0, "valence_spin_splitting_coefficient_α_eV_Å": "under 0.05", "conduction_spin_splitting_meV": 7}, "structure": {"cell": {"a": 4.807, "b": 6.979, "c": 8.497}, "sites": [["Y", "4a", 0.0187, 0.1189, 0.1642], ["H", "4a", 0.1223, 0.2547, 0.4659], ["C", "4a", 0.0062, 0.0473, 0.8314], ["O", "4a", -0.0025, 0.2988, 0.3839], ["O", "4a", 0.0244, 0.4457, 0.7919], ["O", "4a", 0.2029, 0.6095, 0.5901], ["O", "4a", 0.2472, 0.9196, 0.3833]], "relaxed_in": "r²SCAN", "starting_structure": "a calculated one from the Alexandria database"}, "ground_state": {"method": "r²SCAN", "program": "dft", "energy_above_hull_meV_per_atom": 0, "magnetic_order": "none"}, "notes_on_the_results": {"notes": ["Without the coupling, neither edge is a threefold level that lies clear of the other bands, so no split-off energy is given.", "Spins at the valence edge: the band's two branches lie within 1 meV of each other. Near Γ they have no splitting that is linear in k, or one with a coefficient under 0.05 eV Å. The fit gives about 0.009, which is too small to be resolved here.", "Spins at the conduction edge: the band's two branches lie 6.7 meV apart. The edge lies 0.163 Å⁻¹ from the zone-boundary point k = (0.5, 0, 0), where time reversal makes them meet, and 34 meV lower than the band there. That is more than the splitting, so the edge has been moved by something else, and no linear coefficient describes it."]}, "run_times": {"this_property": ["r²SCAN+SOC single point with band energies (28 atoms, 36 k-points, with a search for the band edges over many further k-points): 2.1 min on 16 vCPUs (Intel Xeon)."]}}